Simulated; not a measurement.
{"formula": "Sc3AuC2", "space_group": "P6_3/mmc", "property": "effective masses", "method": {"name": "r²SCAN without spin–orbit coupling or phonons, as the bare bands' conductivity masses, averaged over each edge's carriers at 300 K", "program": "The DFT code and BoltzTraP2 26.3.1", "known_error": "Our tests don't cover masses that fail their checks, or that are from a gap under 0.1 eV."}, "notes": ["Carrier masses, by BoltzTraP2 on the DFT code's bands in r²SCAN without spin–orbit coupling, whose gap is 0.09 eV. They are averaged over the carriers in all of a band edge's valleys at 300 K, with one relaxation time. The figures in these notes are only a guide, and aren't given as values.", "The remaining notes are on the crystal's structure and ground state.", "In an intermetallic compound, boride, carbide or silicide of a transition metal, the gap in r²SCAN can be too wide as well as too narrow."], "caution": "Some of these results are doubtful; see the notes after them.", "values": {"electron_mass_mₑ": null, "hole_mass_mₑ": null}, "structure": {"cell": {"a": 3.382, "c": 18.927}, "sites": [["Sc", "2a", 0, 0, 0], ["Sc", "4f", "1/3", "2/3", 0.1312], ["Au", "2b", 0, 0, 0.25], ["C", "4f", "1/3", "2/3", 0.5762]], "relaxed_in": "r²SCAN", "starting_structure": "a calculated one from the Open Quantum Materials Database"}, "ground_state": {"method": "r²SCAN", "program": "dft", "energy_above_hull_meV_per_atom": 8, "magnetic_order": "none"}, "notes_on_the_results": {"notes": ["Electrons, whose edge lies at M: 0.15 mₑ in the ab plane and 1.04 along c, with a harmonic mean of 0.21. Their density-of-states mass, with all bands and valleys, is 0.66 mₑ. At the edge's own wavevector, the next band lies 0.22 eV higher. Among the states within 0.1 eV of the edge, that vertical distance falls to about 0.03 eV.", "Holes, whose edge lies at Γ: 1.48 mₑ in the ab plane and 2.61 along c, with a harmonic mean of 1.73. Their density-of-states mass, with all bands and valleys, is 4.53 mₑ. Two bands meet at the edge, to within 5 meV.", "With a gap under 0.1 eV the masses are unsure, since a slight error in the levels could close it, or change a light mass greatly.", "The remaining notes are on the crystal's structure and ground state.", "Spin–orbit coupling takes the ground state's density of states at the Fermi level from 0.00 to 0.12 per eV per atom."]}, "run_times": {"this_property": ["r²SCAN single point with band energies (12 atoms, 162 k-points, bands at 38 k-points): 17 s on 4 vCPUs (AMD EPYC).", "r²SCAN single point with band energies, 5 runs (12 atoms, 162 k-points): from 9 s (bands at 133 k-points) to 21 s (bands at 320 k-points) on 16 vCPUs (AMD EPYC), summing to 66 s.", "BoltzTraP2, band interpolation and Boltzmann transport (12 atoms, 7 bands, 431 irreducible k-points): 45 s on 4 vCPUs (Intel Xeon).", "Together these used 22 vCPU-minutes."]}}